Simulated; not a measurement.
{"fragment": "SiCl2F2", "formula": "SiCl2F2", "covered_by": "F*, 12 in the cell, or 12.3 a nm²", "face": "CsCl-type RuSi(110)", "about": "Part of a network of reactions for the thermal atomic layer deposition of RuSi on itself. The slab was cut from the crystal at rev-vdW-DF2's lattice (a = 2.931 Å), and is 6.3 Å thick, with its lowest 50% of atoms held and Ru and Si outermost. In rev-vdW-DF2 it had the lowest surface energy of 8 endings of 5 low-index faces that aren't polar, each in its smallest cell, at chemical potentials midway between those of the film's equilibria with its two neighbouring solids. In rev-vdW-DF2's tests of this slab with Cl, CO and an adatom, a finer k-mesh than the energies' moved an energy of adsorption by up to 0.03 eV (1.5%), a wider cell (where the site was the same) by 0.02 eV (1.1%), and more held layers by 0.04 eV (2.2%), where the percentages are of those energies' mean size. The film is taken to be this form of the crystal, though it may grow in another, or be amorphous.", "method": "Plane-wave PAW DFT in our DFT code. rev-vdW-DF2 made the structures and vibrations, from starts that learned potentials proposed, and r²SCAN+rVV10, optB88-vdW and RPBE are single points on those structures. optB88-vdW is close kin to rev-vdW-DF2, so their agreement shows little. RPBE has no dispersion, so it binds large fragments too weakly, to the slab and to each other. A star marks what is adsorbed. Energies are electronic, with no zero-point energy unless they say so. PET-MAD ran with D3 dispersion. The slab is Ru32Si32, with its lowest 32 atoms held, in a cell of 0.97 nm² by 25 Å, with a dipole correction. Its k-mesh is 2×2 shifted for structures and 3×3 for energies, which are extrapolated from a Gaussian smearing of 0.2 eV. Each energy had a search for lower electronic states. rev-vdW-DF2's also tested for a magnet, and the other methods have spin only where it found one. In a bond or a structure the slab's atoms are marked (s) and the layer's (l), and z is from the slab's highest atom under the layer alone. Atoms count as bonded within 1.22 times the sum of their covalent radii plus 0.1 Å, and hollows of different stacking aren't told apart. Wavenumbers are with the slab held still, so by the reduced mass the stretch of a bond to one of its atoms is too low, by up to about half where that atom is much the lighter. The layer is held still too, so the stretch of a heavy atom's bond to one of its light atoms can be several times too low. The layer's copies are spectators, and whatever the equation names is added to them. Every structure has that same count, which stay whole on the slab but are arranged anew, and its energy is taken against the layer alone, as its own search arranged it, which needn't be the lowest way. What is added can squeeze the spectators into the rest of a small cell, which can cost more than on a wide face at this coverage. Only a metal atom that is added, bare or in a complex, may bond to spectators, and not if one of its ligands is their like. Any other bond to one counts as another species, and so as another step. Whether such a layer would form, or last at a process's temperature, isn't tested here.", "the_layer_alone_in_rev-vdW-DF2": {"copies_by_their_bonds": {"F to 1 Si": 10, "F to 1 Ru and 1 Si": 2}, "it_rebuilds_the_face": "It moves atoms of the slab by up to about 1.7 Å."}, "known_errors": ["Against 9 binding energies of H, O and small molecules on Ru, Rh and Ir, derived from measurements, the mean absolute error was 0.33 eV (29% of the mean size) in rev-vdW-DF2, 0.49 (43%) in r²SCAN+rVV10, 0.33 (29%) in optB88-vdW and 0.29 (25%) in RPBE. In rev-vdW-DF2, all of them were too strong. RPBE's error is mostly that of NH₃ and two alkanes, which it binds too weakly or not at all. In rev-vdW-DF2, 7 differences between them of over 0.2 eV (0.61 on average) were 25% off, and 100% had the right sign. So rev-vdW-DF2 missed our pass mark (0.2 eV and 25%, with differences under 50% off and 85% right in sign). Trends between faces are barely tested. No measured case had a halogen, a precursor or a large ligand, or was on Mo or a compound.", "That check is of clean faces. Among spectators only two values were checked, water's binding among O on Ru and CO's barrier to burning among O on Rh (with 0.44 of a layer, against the measured 0.5), and the mean absolute error was 0.18 eV (20% of the mean size) in rev-vdW-DF2, 0.33 (37%) in r²SCAN+rVV10, 0.18 (21%) in optB88-vdW and 0.27 (30%) in RPBE. These are too few for a pass.", "A lower arrangement may exist. A fragment that is no step's reactant has seldom had such a start.", "Of 161 random states and tops on covered faces, a search twice as long from another seed found one lower by over 0.1 eV for 29 (18%), by 1.12 eV at most, and only a higher one for 25. It found one for 1 of the 2 that had none.", "In 14 random cases with no spin in the narrower cells, VASP's r²SCAN+rVV10 gave the saddles' heights over their two ends within 0.008 eV of this program's on average (1.0% of their mean size), and 0.04 eV at worst."], "search": "The learned potential PET-MAD relaxed 112 starts, and then 64 changes to the lowest. The starts brought the free molecule down onto the layer or into a hole in it, or took its poses from the clean face, so a lower form may lie behind a barrier. Some were set aside, as it bonded to a spectator (5 starts); one of the slab's atoms left its site (1 start). Another learned potential relaxed the lowest again. DFT relaxed 5 of the proposed structures.", "reaction": "SiCl2F2(g) → SiCl2F2*", "its_energy_eV": {"covered": {"rev-vdW-DF2": -0.46, "r²SCAN+rVV10": -0.54, "optB88-vdW": -0.63, "RPBE": 0.14, "range": "0.77 eV, 174% of their mean size (0.17 eV without RPBE)", "signs": "differ, but only by RPBE's"}, "clean": {"rev-vdW-DF2": -0.33, "r²SCAN+rVV10": -0.42, "optB88-vdW": -0.42, "RPBE": 0.26}}, "rise_from_the_clean_face_eV": {"rev-vdW-DF2": -0.12, "r²SCAN+rVV10": -0.12, "optB88-vdW": -0.21, "RPBE": -0.11, "range": "0.10 eV, 71% of their mean size (0.09 eV without RPBE)", "signs": "agree"}, "in_rev-vdW-DF2": {"bonded": "it lies clear of the slab", "bonded_on_the_clean_face": "no bond to the slab", "bonds_to_the_slab_Å": "none, and the nearest contact is 3.08 Å", "own_bonds_Å": {"F1–Si2": 1.6, "Si2–F3": 1.58, "Si2–Cl4": 2.02, "Si2–Cl5": 2.01}, "bader_charge_e": 0.01, "bader_charges_e": {"F1": -0.86, "Si2": 3.11, "F3": -0.83, "Cl4": -0.71, "Cl5": -0.7}, "work_function_eV": {"the_layer_alone": 6.89, "with_it": 6.66}, "wavenumbers_cm-1": "22 25 30 39 45 60 166 202 265 295 306 494 637 839 928", "to_the_nearest_spectators_Å": ["F1–F(l) 2.92", "F1–F(l) 3.00", "F1–F(l) 3.08"], "structure_Å": "F1 0.00 0.00 1.62; Si2 0.03 -0.67 3.08; F3 0.79 0.34 4.02; Cl4 1.07 -2.40 2.94; Cl5 -1.86 -0.93 3.71; F(l) -2.72 0.67 0.78; F(l) 2.59 1.51 1.50; F(l) 0.81 2.58 0.14"}, "doubts": ["Some of these results are doubtful; see the notes after them."], "notes_on_the_results": {"doubts": ["SiCl2F2*, with the layer, moves an atom of the slab by about 2.24 Å, so it doesn't simply lie on the face as that was cut."]}, "run_times": ["a search for a fragment's layers with the learned potential PET-MAD (84 atoms): 1,757 s on 16 vCPUs (AMD EPYC).", "anneals by molecular dynamics, and relaxations with a learned potential, and not DFT (76 atoms): 115 s on one shared H100.", "relaxations with a learned potential, and not DFT, 2 runs (76 to 81 atoms): 3 s each on one shared H100.", "rev-vdW-DF2 relaxation of a slab in our DFT code, 10 runs (76 to 81 atoms): 64 to 483 s each on 16 vCPUs (AMD EPYC, Intel Xeon).", "rev-vdW-DF2 single point on a slab in our DFT code, with a search for lower electronic states, 6 runs (76 to 81 atoms): 32 to 651 s each on 16 vCPUs (AMD EPYC, Intel Xeon).", "a search for a fragment's poses with the learned potential PET-MAD (69 atoms): 282 s on 16 vCPUs (AMD EPYC).", "a search for a fragment's poses among spectators with the learned potential PET-MAD (81 atoms): 541 s on 16 vCPUs (AMD EPYC).", "r²SCAN+rVV10 single point on a slab in our DFT code, with a search for lower electronic states, 3 runs (76 to 81 atoms): 124 to 477 s each on 16 vCPUs (AMD EPYC, Intel Xeon).", "optB88-vdW single point on a slab in our DFT code, with a search for lower electronic states, 3 runs (76 to 81 atoms): 41 to 65 s each on 16 vCPUs (AMD EPYC, Intel Xeon).", "RPBE single point on a slab in our DFT code, with a search for lower electronic states, 3 runs (76 to 81 atoms): 20 to 23 s each on 16 vCPUs (AMD EPYC).", "rev-vdW-DF2 force constants of an adsorbate by finite differences in our DFT code (81 atoms): 1,217 s on 16 vCPUs (Intel Xeon)."]}